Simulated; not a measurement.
{"subject": "A step of wet etching: the Ge–O bond of GeF₃–OSiH₃, attacked in water by H₃O⁺ (hydrolysis), with 3 further water molecules", "context": "The cluster is a free molecule that stands for one site of SiGe's oxide, with no lattice to hold it. The etchant is met in acid baths. Clusters and etchants are crossed systematically, so this needn't be a workable etch, and one step's rate isn't a film's etch rate.", "cluster_smiles": "[F][Ge:1]([F])([F])[O:2][SiH3]", "etchant_smiles": "[OH3+:3]", "numbered_atoms": "1 is the centre, 2 leaves it, and 3 or an atom like it attacks. Protons on N, O, S and halogens are free to move, so the names are of the starting forms.", "total_charge": 1, "method": {"search": "A learned potential (OrbMol-v2), with a correction for the solvent that we fitted to DFT, searched at random for the complexes, intermediates and saddles, with protons passing directly or by way of the other molecules. It kept only paths on which the named etchant breaks the named bond, though a water may bind the centre too, and which leave the cluster's other bonds whole. So an attack by another of the molecules, on another bond or on a capping group may be faster. Most of that search ran on a quicker network that we taught to copy the potential, which then refined the lowest. All structures are closed shells, so no path by way of radicals, or of the solid's own electrons and holes, was searched.", "structures_and_vibrations": "B3LYP-D4 in PySCF, in a C-PCM continuum of water with SMD's radii (but at least 2 Å for metals), then converged the lowest candidates, followed each saddle downhill to both its ends by relaxations in short steps, and gave the vibrations, by differences of its forces. Its basis is def2-SVP on H to F, and def2-TZVP on heavier atoms without the main groups' f functions, with diffuse functions on N, chalcogens and halogens. Every structure, vibration and energy here is from DFT or beyond. ", "energies": "Final energies are single points by PySCF, in the def2-TZVPD basis with density fitting, in SMD's continuum of water at 25 °C, with SMD18's radii for Br and I and at least 2 Å for each metal. Elements past Kr have def2's scalar-relativistic core potentials, and there is no other relativity, no spin–orbit coupling and no counterpoise correction. The second continuum is C-PCM, with 1.2 times the van der Waals radii (1.32 Å for H, and at least 2.4 Å for metals) and no surface tensions. The values in a vacuum are on the same structures. There most ions with two or more negative charges don't bind their last electrons, which only the basis holds in. CCSD(T) is a composite estimate of its basis limit in a vacuum, with ωB97M-V's solvation energy added: Hartree–Fock in quadruple zeta, MP2's correlation extrapolated from triple and quadruple zeta (both by PySCF), and Psi4's DLPNO-CCSD(T) less its local MP2 in triple zeta, with its normal cut-offs, but for a tight one on pairs and looser ones on triples. The bases are jun-cc-pV(n+d)Z for H, B to F and Al to Cl, cc-pwCVnZ for the d block, and aug-cc-pwCVnZ less its highest diffuse shell for the heavier p block, with core potentials from Cu on. The d block's outer cores and the heavier p block's d shells are correlated, and other cores are frozen. On 14 small reactions of ours, the local approximation was 0.014 eV (0.6% of their mean size) from canonical CCSD(T) on average, and at most 0.04 eV (3%), and bound every complex a little too weakly.", "charges_and_bond_orders": "Charges, Wiberg's bond orders (both in intrinsic atomic orbitals) and frontier levels are ωB97M-V's in SMD. Atoms are numbered by their lines in that point's own structure, and angles are in degrees.", "free_energies": "A free energy adds to each method's energy the zero-point and thermal terms of a rigid rotor and harmonic oscillator, with Grimme's free-rotor entropy for soft modes, at 1 mol/L. Each state is the lowest arrangement that was found for it, with no symmetry number or entropy of conformers, so values are for one bond. Changes of conformer and of hydrogen bonds, the moves of protons away from an intermediate's centre or within the reactants' and products' complexes, and a metal's uptake of water are all taken to be fast.", "barriers_and_rates": "The barrier is the largest rise in free energy along the path, from the separate reactants, their complex, or any intermediate that is reached before that rise's top. B3LYP-D4, with estimated thermal terms, judges which minima off the path are so reached. But where such a minimum seemed deep enough to raise the barrier, and its way in lay within about 30 kJ/mol of that top, ωB97M-V at 25 °C settles it for all methods. Every method's barrier is along the path that is lowest by ωB97M-V, which needn't be its own lowest. Rates are Eyring's, with no tunnelling or recrossing. The continuum is that of pure water at 25 °C at every temperature, which is a rough stand-in for a hot or concentrated bath, and its own entropy is counted in the energy. Bringing molecules together costs a gas's entropy here, so a barrier from the separate reactants probably grows too fast with temperature, by roughly 15 kJ/mol in 100 K, and these rates give no reliable activation energy."}, "known_errors": "These calculations missed their check against measurements, in every method. On 31 measured rates of molecules in water, ωB97M-V's barriers are 13 kJ/mol (17%) off on average, which is over a hundredfold in rate. It orders 49 of 53 clearly different pairs of molecules' rates rightly, but its differences are about as far off as the measured ones are large. Against 19 etch rates of Si, Ge and their compounds, each taken as one site's barrier, it's 27 kJ/mol (30%) off, and orders only 16 of 21 clear pairs rightly, so it doesn't predict selectivities. Its 22 activation energies are 30 kJ/mol (51%) too low on average. No molecule tested an oxidation, fluoride's attack on Si, or any bond of Si or Ge but Si–O, and nothing tested HfO₂, ZrO₂, a low-k film or any III–V compound but AlN. Water's own path also runs in such a bath, so a barrier above water's doesn't mean that this etchant slows the step. In our own tests, three new searches in place of the one, with an earlier and less thorough way of following them up, moved 102 barriers by 4 kJ/mol (6%) on average, 13 of them by over 10, and by at most 26. Converging and vibrating the structures again in a triple-zeta basis on every atom moved 21 smaller cases' barriers by 1.2 kJ/mol (1.4%) on average, and by at most 4. The forces leave out the grid's response. Adding it, on a finer grid, moved 34 structures' free energies by 0.3 kJ/mol on average (0.4% of a typical barrier), and by at most 3.", "separate_reactants": {"about": "The zero of every level is the cluster alone at 1 mol/L, and the etchant together with its waters at 1 mol/L, each in the continuum.", "cluster": {"centre": "Ge2", "centre's_charge": 2.02, "centre's_neighbours": [{"atoms": "Ge2–O5", "group": "O(Si), which leaves", "length_ang": 1.712, "bond_order": 0.84, "charge": -0.96, "hydrogen_bonds_accepted": 0}, {"atoms": "Ge2–F1", "group": "F", "length_ang": 1.731, "bond_order": 0.68, "charge": -0.54, "hydrogen_bonds_accepted": 0, "angle_from_the_leaving_atom": 114}, {"atoms": "Ge2–F3", "group": "F", "length_ang": 1.728, "bond_order": 0.68, "charge": -0.54, "hydrogen_bonds_accepted": 0, "angle_from_the_leaving_atom": 111}, {"atoms": "Ge2–F4", "group": "F", "length_ang": 1.729, "bond_order": 0.68, "charge": -0.54, "hydrogen_bonds_accepted": 0, "angle_from_the_leaving_atom": 112}], "highest_filled_eV": -11.605, "lowest_empty_eV": 0.129, "imaginary_modes_counted_as_real_per_cm": ["8i"]}, "etchant_with_its_waters": {"molecules": "H₃O⁺ + 3 H₂O", "highest_filled_eV": -12.24, "imaginary_modes_counted_as_real_per_cm": ["30i"]}}, "mechanism": "associative: the centre takes a new group, and the bond breaks afterwards", "lowest_path_found": [{"point": "held point 1", "what": "No lower saddle was found for this part, in which Ge2–O9 forms and H20 moves from O9 to O8. In its place this is the structure relaxed with Ge2–O9 held apart, from which DFT falls to the bonded side when it's let go.", "force_left_on_that_bond_eV_per_ang": 0.07, "free_energy_at_25_C_kJ_per_mol": {"ωB97M-V": 36.9, "PBE0-D3(BJ)": 37.9, "r²SCAN-D4": 32.4, "LC-ωPBE-D3(BJ)": 39.0, "ωB97M-V in C-PCM": 40.1}, "energy_without_thermal_terms_by_ωB97M-V_kJ_per_mol": -17.7, "centre": "Ge2", "centre's_charge": 1.97, "centre's_neighbours": [{"atoms": "Ge2–O5", "group": "O(Si), which leaves", "length_ang": 1.722, "bond_order": 0.82, "charge": -0.96, "hydrogen_bonds_accepted": 0}, {"atoms": "Ge2–F1", "group": "F", "length_ang": 1.748, "bond_order": 0.65, "charge": -0.56, "hydrogen_bonds_accepted": 0, "angle_from_the_leaving_atom": 107}, {"atoms": "Ge2–F3", "group": "F", "length_ang": 1.73, "bond_order": 0.68, "charge": -0.54, "hydrogen_bonds_accepted": 0, "angle_from_the_leaving_atom": 117}, {"atoms": "Ge2–F4", "group": "F", "length_ang": 1.73, "bond_order": 0.68, "charge": -0.54, "hydrogen_bonds_accepted": 0, "angle_from_the_leaving_atom": 116}, {"atoms": "Ge2–O9", "group": "OH₃", "length_ang": 2.608, "bond_order": 0.11, "charge": -0.58, "hydrogen_bonds_accepted": 0, "angle_from_the_leaving_atom": 77}], "other_imaginary_modes_counted_as_real_per_cm": ["52i"]}, {"point": "intermediate 1", "what": "an adduct", "molecules": "GeSiH₅O₂F₃ + H₃O⁺ + 2 H₂O", "free_energy_at_25_C_kJ_per_mol": {"ωB97M-V": 17.7, "PBE0-D3(BJ)": 21.2, "r²SCAN-D4": 11.5, "LC-ωPBE-D3(BJ)": 23.6, "ωB97M-V in C-PCM": 42.1}, "energy_without_thermal_terms_by_ωB97M-V_kJ_per_mol": -67.2, "centre": "Ge2", "centre's_charge": 1.91, "centre's_neighbours": [{"atoms": "Ge2–O5", "group": "O(Si), which leaves", "length_ang": 1.787, "bond_order": 0.7, "charge": -0.94, "hydrogen_bonds_accepted": 1}, {"atoms": "Ge2–F1", "group": "F", "length_ang": 1.76, "bond_order": 0.63, "charge": -0.57, "hydrogen_bonds_accepted": 0, "angle_from_the_leaving_atom": 118}, {"atoms": "Ge2–F3", "group": "F", "length_ang": 1.8, "bond_order": 0.56, "charge": -0.59, "hydrogen_bonds_accepted": 0, "angle_from_the_leaving_atom": 94}, {"atoms": "Ge2–F4", "group": "F", "length_ang": 1.76, "bond_order": 0.63, "charge": -0.57, "hydrogen_bonds_accepted": 0, "angle_from_the_leaving_atom": 119}, {"atoms": "Ge2–O10", "group": "OH₂", "length_ang": 1.95, "bond_order": 0.46, "charge": -0.67, "hydrogen_bonds_accepted": 0, "angle_from_the_leaving_atom": 94}]}, {"point": "saddle 1", "what": "Between the two ends of its descents, Ge2–O9 forms.", "unstable_mode_per_cm": "45i", "that_mode_mostly_changes": ["Ge2–O9"], "free_energy_at_25_C_kJ_per_mol": {"ωB97M-V": 19.8, "PBE0-D3(BJ)": 25.5, "r²SCAN-D4": 13.8, "LC-ωPBE-D3(BJ)": 24.8, "ωB97M-V in C-PCM": 29.0}, "energy_without_thermal_terms_by_ωB97M-V_kJ_per_mol": -54.5, "centre": "Ge2", "centre's_charge": 1.89, "centre's_neighbours": [{"atoms": "Ge2–O5", "group": "O(Si), which leaves", "length_ang": 1.761, "bond_order": 0.74, "charge": -0.97, "hydrogen_bonds_accepted": 0}, {"atoms": "Ge2–F1", "group": "F", "length_ang": 1.799, "bond_order": 0.56, "charge": -0.59, "hydrogen_bonds_accepted": 0, "angle_from_the_leaving_atom": 95}, {"atoms": "Ge2–F3", "group": "F", "length_ang": 1.759, "bond_order": 0.62, "charge": -0.57, "hydrogen_bonds_accepted": 0, "angle_from_the_leaving_atom": 115}, {"atoms": "Ge2–F4", "group": "F", "length_ang": 1.765, "bond_order": 0.62, "charge": -0.57, "hydrogen_bonds_accepted": 0, "angle_from_the_leaving_atom": 136}, {"atoms": "Ge2–O9", "group": "OH₂", "length_ang": 3.162, "bond_order": 0.03, "charge": -0.68, "hydrogen_bonds_accepted": 1, "angle_from_the_leaving_atom": 71}, {"atoms": "Ge2–O10", "group": "OH₂", "length_ang": 1.984, "bond_order": 0.42, "charge": -0.67, "hydrogen_bonds_accepted": 0, "angle_from_the_leaving_atom": 86}]}, {"point": "intermediate 2", "what": "an adduct", "molecules": "GeSiH₇O₃F₃ + H₃O⁺ + H₂O", "free_energy_at_25_C_kJ_per_mol": {"ωB97M-V": -6.4, "PBE0-D3(BJ)": 4.5, "r²SCAN-D4": -14.2, "LC-ωPBE-D3(BJ)": 1.4, "ωB97M-V in C-PCM": 8.2}, "energy_without_thermal_terms_by_ωB97M-V_kJ_per_mol": -87.9, "centre": "Ge2", "centre's_charge": 1.84, "centre's_neighbours": [{"atoms": "Ge2–O5", "group": "O(Si), which leaves", "length_ang": 1.842, "bond_order": 0.59, "charge": -0.94, "hydrogen_bonds_accepted": 1}, {"atoms": "Ge2–F1", "group": "F", "length_ang": 1.795, "bond_order": 0.57, "charge": -0.6, "hydrogen_bonds_accepted": 0, "angle_from_the_leaving_atom": 95}, {"atoms": "Ge2–F3", "group": "F", "length_ang": 1.79, "bond_order": 0.56, "charge": -0.6, "hydrogen_bonds_accepted": 0, "angle_from_the_leaving_atom": 95}, {"atoms": "Ge2–F4", "group": "F", "length_ang": 1.8, "bond_order": 0.54, "charge": -0.6, "hydrogen_bonds_accepted": 0, "angle_from_the_leaving_atom": 95}, {"atoms": "Ge2–O8", "group": "OH₂", "length_ang": 1.99, "bond_order": 0.41, "charge": -0.67, "hydrogen_bonds_accepted": 0, "angle_from_the_leaving_atom": 92}, {"atoms": "Ge2–O10", "group": "OH₂", "length_ang": 2.04, "bond_order": 0.38, "charge": -0.65, "hydrogen_bonds_accepted": 0, "angle_from_the_leaving_atom": 176}], "imaginary_modes_counted_as_real_per_cm": ["79i"]}, {"point": "saddle 2", "what": "Between the two ends of its descents, H16 moves from O10 to O5.", "unstable_mode_per_cm": "319i", "that_mode_mostly_changes": ["O10–H16", "O5–H16"], "free_energy_at_25_C_kJ_per_mol": {"ωB97M-V": 13.2, "PBE0-D3(BJ)": 21.7, "r²SCAN-D4": 4.7, "LC-ωPBE-D3(BJ)": 17.9, "ωB97M-V in C-PCM": 24.5}, "energy_without_thermal_terms_by_ωB97M-V_kJ_per_mol": -58.2, "centre": "Ge2", "centre's_charge": 1.86, "centre's_neighbours": [{"atoms": "Ge2–O5", "group": "OH(Si), which leaves", "length_ang": 1.899, "bond_order": 0.51, "charge": -0.86, "hydrogen_bonds_accepted": 0}, {"atoms": "Ge2–F1", "group": "F", "length_ang": 1.788, "bond_order": 0.56, "charge": -0.59, "hydrogen_bonds_accepted": 0, "angle_from_the_leaving_atom": 90}, {"atoms": "Ge2–F3", "group": "F", "length_ang": 1.784, "bond_order": 0.58, "charge": -0.59, "hydrogen_bonds_accepted": 0, "angle_from_the_leaving_atom": 93}, {"atoms": "Ge2–F4", "group": "F", "length_ang": 1.784, "bond_order": 0.58, "charge": -0.59, "hydrogen_bonds_accepted": 0, "angle_from_the_leaving_atom": 171}, {"atoms": "Ge2–O8", "group": "OH₂", "length_ang": 1.993, "bond_order": 0.42, "charge": -0.66, "hydrogen_bonds_accepted": 0, "angle_from_the_leaving_atom": 88}, {"atoms": "Ge2–O9", "group": "OH₂", "length_ang": 2.013, "bond_order": 0.39, "charge": -0.65, "hydrogen_bonds_accepted": 0, "angle_from_the_leaving_atom": 85}], "other_changing_bonds": [{"atoms": "O5–H16", "length_ang": 1.146, "bond_order": 0.47}, {"atoms": "O10–H16", "length_ang": 1.273, "bond_order": 0.35}]}, {"point": "intermediate 3", "what": "an adduct", "molecules": "GeSiH₈O₃F₃⁺ + 2 H₂O", "free_energy_at_25_C_kJ_per_mol": {"ωB97M-V": -4.5, "PBE0-D3(BJ)": 6.5, "r²SCAN-D4": -11.4, "LC-ωPBE-D3(BJ)": 2.2, "ωB97M-V in C-PCM": 3.8}, "energy_without_thermal_terms_by_ωB97M-V_kJ_per_mol": -82.5, "centre": "Ge2", "centre's_charge": 1.86, "centre's_neighbours": [{"atoms": "Ge2–O5", "group": "OH(Si), which leaves", "length_ang": 1.941, "bond_order": 0.45, "charge": -0.81, "hydrogen_bonds_accepted": 0}, {"atoms": "Ge2–F1", "group": "F", "length_ang": 1.794, "bond_order": 0.55, "charge": -0.59, "hydrogen_bonds_accepted": 0, "angle_from_the_leaving_atom": 85}, {"atoms": "Ge2–F3", "group": "F", "length_ang": 1.786, "bond_order": 0.57, "charge": -0.6, "hydrogen_bonds_accepted": 0, "angle_from_the_leaving_atom": 88}, {"atoms": "Ge2–F4", "group": "F", "length_ang": 1.787, "bond_order": 0.58, "charge": -0.59, "hydrogen_bonds_accepted": 0, "angle_from_the_leaving_atom": 178}, {"atoms": "Ge2–O8", "group": "OH₂", "length_ang": 1.914, "bond_order": 0.5, "charge": -0.68, "hydrogen_bonds_accepted": 0, "angle_from_the_leaving_atom": 88}, {"atoms": "Ge2–O10", "group": "OH₂", "length_ang": 2.003, "bond_order": 0.4, "charge": -0.65, "hydrogen_bonds_accepted": 0, "angle_from_the_leaving_atom": 88}]}, {"point": "saddle 3", "what": "Between the two ends of its descents, H18 moves from O8 to O9.", "unstable_mode_per_cm": "394i", "that_mode_mostly_changes": ["O8–H18", "O9–H18"], "free_energy_at_25_C_kJ_per_mol": {"ωB97M-V": -4.2, "PBE0-D3(BJ)": 5.1, "r²SCAN-D4": -13.8, "LC-ωPBE-D3(BJ)": 1.4, "ωB97M-V in C-PCM": 6.0}, "energy_without_thermal_terms_by_ωB97M-V_kJ_per_mol": -77.2, "note": "By ωB97M-V, with the thermal terms, it lies under a neighbouring minimum, and so is no barrier from that side.", "centre": "Ge2", "centre's_charge": 1.85, "centre's_neighbours": [{"atoms": "Ge2–O5", "group": "OH(Si), which leaves", "length_ang": 1.961, "bond_order": 0.43, "charge": -0.81, "hydrogen_bonds_accepted": 0}, {"atoms": "Ge2–F1", "group": "F", "length_ang": 1.8, "bond_order": 0.54, "charge": -0.59, "hydrogen_bonds_accepted": 0, "angle_from_the_leaving_atom": 85}, {"atoms": "Ge2–F3", "group": "F", "length_ang": 1.792, "bond_order": 0.56, "charge": -0.6, "hydrogen_bonds_accepted": 0, "angle_from_the_leaving_atom": 87}, {"atoms": "Ge2–F4", "group": "F", "length_ang": 1.792, "bond_order": 0.57, "charge": -0.6, "hydrogen_bonds_accepted": 0, "angle_from_the_leaving_atom": 177}, {"atoms": "Ge2–O8", "group": "OH", "length_ang": 1.867, "bond_order": 0.57, "charge": -0.75, "hydrogen_bonds_accepted": 1, "angle_from_the_leaving_atom": 89}, {"atoms": "Ge2–O10", "group": "OH₂", "length_ang": 2.027, "bond_order": 0.38, "charge": -0.65, "hydrogen_bonds_accepted": 0, "angle_from_the_leaving_atom": 87}], "other_changing_bonds": [{"atoms": "O8–H18", "length_ang": 1.237, "bond_order": 0.39}, {"atoms": "O9–H18", "length_ang": 1.181, "bond_order": 0.44}]}, {"point": "intermediate 4", "what": "an adduct", "molecules": "GeSiH₇O₃F₃ + H₃O⁺ + H₂O", "free_energy_at_25_C_kJ_per_mol": {"ωB97M-V": 2.6, "PBE0-D3(BJ)": 12.3, "r²SCAN-D4": -5.8, "LC-ωPBE-D3(BJ)": 8.8, "ωB97M-V in C-PCM": 13.8}, "energy_without_thermal_terms_by_ωB97M-V_kJ_per_mol": -76.7, "centre": "Ge2", "centre's_charge": 1.85, "centre's_neighbours": [{"atoms": "Ge2–O5", "group": "OH(Si), which leaves", "length_ang": 1.987, "bond_order": 0.4, "charge": -0.81, "hydrogen_bonds_accepted": 0}, {"atoms": "Ge2–F1", "group": "F", "length_ang": 1.801, "bond_order": 0.54, "charge": -0.59, "hydrogen_bonds_accepted": 0, "angle_from_the_leaving_atom": 85}, {"atoms": "Ge2–F3", "group": "F", "length_ang": 1.79, "bond_order": 0.56, "charge": -0.6, "hydrogen_bonds_accepted": 0, "angle_from_the_leaving_atom": 87}, {"atoms": "Ge2–F4", "group": "F", "length_ang": 1.793, "bond_order": 0.57, "charge": -0.6, "hydrogen_bonds_accepted": 0, "angle_from_the_leaving_atom": 172}, {"atoms": "Ge2–O8", "group": "OH", "length_ang": 1.845, "bond_order": 0.6, "charge": -0.78, "hydrogen_bonds_accepted": 1, "angle_from_the_leaving_atom": 92}, {"atoms": "Ge2–O10", "group": "OH₂", "length_ang": 2.041, "bond_order": 0.38, "charge": -0.65, "hydrogen_bonds_accepted": 0, "angle_from_the_leaving_atom": 84}]}, {"point": "saddle 4", "what": "Between the two ends of its descents, Ge2–O5 breaks.", "unstable_mode_per_cm": "90i", "that_mode_mostly_changes": ["Ge2–O5"], "free_energy_at_25_C_kJ_per_mol": {"ωB97M-V": 42.2, "PBE0-D3(BJ)": 48.7, "r²SCAN-D4": 36.8, "LC-ωPBE-D3(BJ)": 48.9, "ωB97M-V in C-PCM": 56.0}, "energy_without_thermal_terms_by_ωB97M-V_kJ_per_mol": -36.8, "centre": "Ge2", "centre's_charge": 1.9, "centre's_neighbours": [{"atoms": "Ge2–O5", "group": "OH(Si), which leaves", "length_ang": 2.785, "bond_order": 0.07, "charge": -0.88, "hydrogen_bonds_accepted": 0}, {"atoms": "Ge2–F1", "group": "F", "length_ang": 1.767, "bond_order": 0.62, "charge": -0.57, "hydrogen_bonds_accepted": 0, "angle_from_the_leaving_atom": 72}, {"atoms": "Ge2–F3", "group": "F", "length_ang": 1.797, "bond_order": 0.58, "charge": -0.6, "hydrogen_bonds_accepted": 0, "angle_from_the_leaving_atom": 106}, {"atoms": "Ge2–F4", "group": "F", "length_ang": 1.759, "bond_order": 0.62, "charge": -0.58, "hydrogen_bonds_accepted": 0, "angle_from_the_leaving_atom": 157}, {"atoms": "Ge2–O8", "group": "OH", "length_ang": 1.804, "bond_order": 0.68, "charge": -0.78, "hydrogen_bonds_accepted": 1, "angle_from_the_leaving_atom": 73}, {"atoms": "Ge2–O9", "group": "OH₂", "length_ang": 1.96, "bond_order": 0.44, "charge": -0.66, "hydrogen_bonds_accepted": 0, "angle_from_the_leaving_atom": 67}]}, {"point": "the products' complex", "molecules": "GeH₆O₃F₃⁺ + SiH₄O + H₂O", "free_energy_at_25_C_kJ_per_mol": {"ωB97M-V": -4.6, "PBE0-D3(BJ)": 4.9, "r²SCAN-D4": -11.6, "LC-ωPBE-D3(BJ)": 2.6, "ωB97M-V in C-PCM": 5.7}, "energy_without_thermal_terms_by_ωB97M-V_kJ_per_mol": -81.0, "centre": "Ge2", "centre's_charge": 1.87, "centre's_neighbours": [{"atoms": "Ge2–O5", "group": "OH(Si), which leaves", "length_ang": 3.791, "bond_order": 0, "charge": -0.86, "hydrogen_bonds_accepted": 1}, {"atoms": "Ge2–F1", "group": "F", "length_ang": 1.79, "bond_order": 0.56, "charge": -0.6, "hydrogen_bonds_accepted": 0}, {"atoms": "Ge2–F3", "group": "F", "length_ang": 1.783, "bond_order": 0.58, "charge": -0.6, "hydrogen_bonds_accepted": 0}, {"atoms": "Ge2–F4", "group": "F", "length_ang": 1.782, "bond_order": 0.57, "charge": -0.6, "hydrogen_bonds_accepted": 0}, {"atoms": "Ge2–O8", "group": "OH₂", "length_ang": 1.956, "bond_order": 0.44, "charge": -0.67, "hydrogen_bonds_accepted": 0}, {"atoms": "Ge2–O9", "group": "OH₂", "length_ang": 1.997, "bond_order": 0.41, "charge": -0.65, "hydrogen_bonds_accepted": 0}, {"atoms": "Ge2–O10", "group": "OH₂", "length_ang": 1.926, "bond_order": 0.48, "charge": -0.67, "hydrogen_bonds_accepted": 0}], "imaginary_modes_counted_as_real_per_cm": ["89i"]}], "barrier": {"at_25_C_kJ_per_mol": {"ωB97M-V": 48.6, "PBE0-D3(BJ)": 48.7, "r²SCAN-D4": 51.0, "LC-ωPBE-D3(BJ)": 48.9, "ωB97M-V in C-PCM": 56.0}, "range_over_the_methods_kJ_per_mol": 7.4, "that_range_as_percent_of_ωB97M-V's_barrier": 15, "by_ωB97M-V_it_runs": "from intermediate 2 to saddle 4", "its_parts_by_ωB97M-V_kJ_per_mol": {"energy_in_a_vacuum": 78.0, "the_continuum": -27.0, "zero_point_energy": -2.8, "thermal_enthalpy": -1.6, "minus_T_times_entropy": 1.9}, "the_same_rise_by_the_structures'_B3LYP-D4_kJ_per_mol": 45.4}, "rates": [{"celsius": 25, "barrier_by_ωB97M-V_kJ_per_mol": 48.6, "log10_of_the_rate_per_second_with_1_mol_per_L_of_etchant": {"ωB97M-V": 4.3, "PBE0-D3(BJ)": 4.3, "r²SCAN-D4": 3.9, "LC-ωPBE-D3(BJ)": 4.2, "ωB97M-V in C-PCM": 3.0}, "log10_of_the_dilute_rate_constant_from_the_separate_reactants_by_ωB97M-V_L_per_mol_s": 5.4}, {"celsius": 80, "barrier_by_ωB97M-V_kJ_per_mol": 54.6, "log10_of_the_rate_per_second_with_1_mol_per_L_of_etchant": {"ωB97M-V": 4.8, "PBE0-D3(BJ)": 3.8, "r²SCAN-D4": 5.3, "LC-ωPBE-D3(BJ)": 3.8, "ωB97M-V in C-PCM": 2.7}}, {"celsius": 160, "barrier_by_ωB97M-V_kJ_per_mol": 72.5, "log10_of_the_rate_per_second_with_1_mol_per_L_of_etchant": {"ωB97M-V": 4.2, "PBE0-D3(BJ)": 3.4, "r²SCAN-D4": 4.9, "LC-ωPBE-D3(BJ)": 3.4, "ωB97M-V in C-PCM": 2.5}}], "no_reactants'_complex": "By ωB97M-V at 25 °C, the lowest that was found lies above both the separate reactants and a saddle or held point that leads on from it, so it's left out, and the path starts from the separate reactants.", "another_path": {"mechanism": "associative: the centre takes a new group, and the bond breaks afterwards", "points": ["held point 1", "intermediate 1", "saddle 1", "intermediate 2", "saddle 2", "intermediate 3", {"point": "saddle 5", "what": "Between the two ends of its descents, Ge2–O5 breaks and H19 moves from O9 to O10.", "unstable_mode_per_cm": "24i", "that_mode_mostly_changes": ["Ge2–O5"], "free_energy_at_25_C_kJ_per_mol": {"ωB97M-V": 44.7, "PBE0-D3(BJ)": 52.1, "r²SCAN-D4": 35.8, "LC-ωPBE-D3(BJ)": 52.9, "ωB97M-V in C-PCM": 61.8}, "energy_without_thermal_terms_by_ωB97M-V_kJ_per_mol": -38.5, "centre": "Ge2", "centre's_charge": 1.88, "centre's_neighbours": [{"atoms": "Ge2–O5", "group": "OH(Si), which leaves", "length_ang": 2.704, "bond_order": 0.1, "charge": -0.84, "hydrogen_bonds_accepted": 1}, {"atoms": "Ge2–F1", "group": "F", "length_ang": 1.776, "bond_order": 0.6, "charge": -0.58, "hydrogen_bonds_accepted": 0, "angle_from_the_leaving_atom": 75}, {"atoms": "Ge2–F3", "group": "F", "length_ang": 1.761, "bond_order": 0.62, "charge": -0.58, "hydrogen_bonds_accepted": 0, "angle_from_the_leaving_atom": 174}, {"atoms": "Ge2–F4", "group": "F", "length_ang": 1.787, "bond_order": 0.58, "charge": -0.58, "hydrogen_bonds_accepted": 0, "angle_from_the_leaving_atom": 81}, {"atoms": "Ge2–O8", "group": "OH₂", "length_ang": 1.951, "bond_order": 0.46, "charge": -0.66, "hydrogen_bonds_accepted": 0, "angle_from_the_leaving_atom": 81}, {"atoms": "Ge2–O9", "group": "OH", "length_ang": 1.823, "bond_order": 0.67, "charge": -0.8, "hydrogen_bonds_accepted": 1, "angle_from_the_leaving_atom": 84}], "other_changing_bonds": [{"atoms": "O9–H19", "length_ang": 1.485, "bond_order": 0.21}, {"atoms": "O10–H19", "length_ang": 1.046, "bond_order": 0.61}]}, "the products' complex"], "barrier_at_25_C_kJ_per_mol": {"ωB97M-V": 51.1, "PBE0-D3(BJ)": 52.1, "r²SCAN-D4": 50.0, "LC-ωPBE-D3(BJ)": 52.9, "ωB97M-V in C-PCM": 61.8}}, "net_reaction": {"about": "That bond's reaction with the neutral reagent, between separate molecules in the continuum with no explicit water, each at 1 mol/L but for water, which is pure. Against eight measured equilibria, ωB97M-V's net reactions are 28 kJ/mol (109%) too favourable for the four in which HF replaces a borate's OH, and 6 (47%) off on average for the rest.", "smiles": "O + [F][Ge]([F])([F])[O][SiH3] >> O[SiH3] + [OH][Ge]([F])([F])[F]", "free_energy_at_25_C_kJ_per_mol": {"ωB97M-V": -7.8, "PBE0-D3(BJ)": -8.0, "r²SCAN-D4": -9.6, "LC-ωPBE-D3(BJ)": -5.7, "CCSD(T)": -6.1, "ωB97M-V in C-PCM": -4.5}, "energy_without_thermal_terms_by_ωB97M-V_kJ_per_mol": 5.5}, "other_saddles_or_held_points": {"about": "These are the structures' own B3LYP-D4 energies, with no thermal terms, above the separate reactants. None is on the paths above.", "list": [{"between": ["intermediate 4", "an adduct"], "is_a_saddle": true, "energy_kJ_per_mol": -26.0, "changing_bonds_ang": ["Ge–O 3.28"]}]}, "starts_in_the_search": 8643, "doubts": ["Some of these results are doubtful; see the notes after them."], "series": ["Ge–OSiH₃, with OH or F on the centre, in which what changes is the number of F groups on the centre", "GeF₃–OSiH₃ with each etchant"], "structures_ang": {"the separate cluster": ["F -0.963 -2.183 -0.340", "Ge 0.368 -1.217 -0.880", "F 1.798 -2.154 -0.629", "F 0.198 -1.059 -2.593", "O 0.482 0.303 -0.101", "Si -0.317 1.358 0.927", "H 0.703 2.332 1.366", "H -1.404 2.023 0.177", "H -0.863 0.598 2.072"], "held point 1": ["F -1.694 -3.246 0.061", "Ge -0.917 -1.712 -0.254", "F 0.399 -2.185 -1.273", "F -2.134 -0.881 -1.159", "O -0.504 -1.037 1.275", "Si -0.622 -1.444 2.895", "O -1.226 2.294 0.266", "O 2.556 0.402 0.057", "O 0.208 0.551 -0.895", "O 0.233 0.969 -3.405", "H 0.163 -2.673 3.149", "H -0.060 -0.292 3.629", "H -2.043 -1.659 3.246", "H -1.588 1.915 1.085", "H 2.532 -0.034 0.926", "H -0.745 3.089 0.546", "H 2.982 1.260 0.216", "H -0.342 1.291 -0.424", "H 0.243 0.735 -1.912", "H 1.168 0.535 -0.507", "H 0.757 0.301 -3.878", "H 0.633 1.821 -3.645"], "intermediate 1": ["F 1.777 -1.299 2.017", "Ge 0.356 -0.275 1.841", "F -0.460 -1.118 3.206", "F 0.185 1.277 2.653", "O -0.885 -0.762 0.652", "Si -2.214 -1.768 0.916", "O 0.012 2.567 -0.797", "O -0.582 0.215 -1.766", "O 1.915 -0.566 -1.773", "O 1.406 0.706 0.523", "H -3.136 -1.156 1.894", "H -2.858 -1.869 -0.412", "H -1.761 -3.098 1.375", "H 0.489 3.229 -1.324", "H -0.689 3.052 -0.329", "H -0.461 1.198 -1.558", "H -0.773 -0.195 -0.859", "H 0.347 -0.123 -1.980", "H 2.092 -1.522 -1.783", "H 2.573 -0.166 -2.366", "H 0.943 1.503 0.132", "H 1.723 0.169 -0.261"], "saddle 1": ["F 0.153 2.512 1.792", "Ge -0.624 1.870 0.302", "F -2.018 2.936 0.415", "F 0.590 2.653 -0.711", "O -0.878 0.250 0.943", "Si -0.601 -0.429 2.434", "O -1.006 -1.421 -1.835", "O 1.203 -1.914 -0.586", "O 2.112 0.290 0.154", "O -1.368 1.153 -1.392", "H -1.090 -1.823 2.335", "H 0.844 -0.426 2.761", "H -1.352 0.296 3.486", "H -0.979 -1.644 -2.782", "H 0.340 -1.749 -1.107", "H -1.745 -1.936 -1.466", "H 1.625 -0.989 -0.300", "H 1.829 -2.380 -1.170", "H 2.615 0.217 0.981", "H 2.711 0.716 -0.481", "H -1.136 1.646 -2.199", "H -1.224 0.172 -1.574"], "intermediate 2": ["F 0.539 2.707 -0.720", "Ge -0.312 1.271 -0.062", "F -0.668 0.591 -1.679", "F -0.348 1.930 1.613", "O 1.213 0.273 0.204", "Si 2.399 0.516 1.354", "O 1.231 -1.918 -1.038", "O -1.481 -0.183 0.632", "O -1.254 -2.494 -0.672", "O -2.072 2.277 -0.291", "H 3.531 -0.351 0.954", "H 1.915 0.119 2.696", "H 2.818 1.936 1.370", "H 1.449 -1.790 -1.980", "H 1.264 -0.989 -0.558", "H 0.260 -2.231 -0.974", "H -1.387 -0.352 1.586", "H -1.424 -1.066 0.160", "H -1.425 -3.297 -0.151", "H -1.821 -2.560 -1.460", "H -2.291 2.510 -1.212", "H -2.138 3.100 0.228"], "saddle 2": ["F -1.607 0.832 2.371", "Ge -1.602 0.024 0.776", "F -1.150 -1.583 1.404", "F -3.357 -0.300 0.782", "O 0.202 0.562 0.528", "Si 1.157 1.461 1.614", "O 2.679 -2.345 -1.147", "O -1.572 -0.673 -1.091", "O -2.055 1.799 -0.059", "O 1.057 -0.359 -1.529", "H 2.455 1.577 0.917", "H 0.538 2.783 1.821", "H 1.296 0.715 2.879", "H 3.081 -2.314 -0.263", "H 2.219 -3.200 -1.180", "H 0.698 0.170 -0.428", "H -0.677 -0.703 -1.519", "H -1.984 -1.550 -1.205", "H -1.541 2.046 -0.851", "H -2.997 1.913 -0.285", "H 1.458 0.277 -2.146", "H 1.703 -1.131 -1.390"], "intermediate 3": ["F 0.526 2.047 1.387", "Ge 0.552 1.342 -0.262", "F 0.794 0.432 -1.781", "F 0.749 2.938 -1.042", "O 0.322 -0.362 0.637", "Si 0.288 -0.654 2.326", "O -0.322 -2.303 -0.882", "O -1.351 1.435 -0.444", "O -2.558 -0.662 -1.054", "O 2.528 1.157 0.011", "H 1.565 -0.197 2.900", "H -0.874 0.038 2.911", "H 0.142 -2.121 2.414", "H 0.117 -1.162 0.014", "H -0.364 -3.172 -0.447", "H 0.248 -2.420 -1.660", "H -1.661 2.174 -0.997", "H -1.875 0.555 -0.730", "H -2.965 -0.620 -1.934", "H -1.866 -1.360 -1.110", "H 2.947 1.858 0.545", "H 3.058 1.058 -0.801"], "saddle 3": ["F 0.565 2.033 1.412", "Ge 0.514 1.348 -0.252", "F 0.782 0.437 -1.773", "F 0.727 2.951 -1.025", "O 0.371 -0.383 0.656", "Si 0.378 -0.671 2.344", "O -0.462 -2.301 -0.857", "O -1.347 1.383 -0.385", "O -2.502 -0.587 -1.176", "O 2.521 1.177 -0.019", "H 1.660 -0.192 2.887", "H -0.781 0.001 2.959", "H 0.260 -2.141 2.443", "H 0.114 -1.164 0.050", "H -0.626 -3.146 -0.404", "H 0.085 -2.513 -1.632", "H -1.678 2.187 -0.820", "H -1.950 0.393 -0.816", "H -2.768 -0.483 -2.107", "H -1.826 -1.319 -1.148", "H 2.938 1.880 0.513", "H 3.027 1.111 -0.850"], "intermediate 4": ["F 0.545 2.117 1.287", "Ge 0.504 1.366 -0.350", "F 0.711 0.378 -1.828", "F 0.846 2.918 -1.182", "O 0.394 -0.349 0.646", "Si 0.529 -0.583 2.332", "O -0.604 -2.288 -0.785", "O -1.328 1.453 -0.557", "O -2.533 -0.563 -1.250", "O 2.515 1.135 -0.095", "H 1.827 -0.040 2.767", "H -0.604 0.072 3.012", "H 0.470 -2.051 2.493", "H 0.070 -1.133 0.089", "H -0.827 -3.097 -0.293", "H -0.068 -2.574 -1.544", "H -1.772 1.893 0.186", "H -2.016 0.357 -0.945", "H -2.766 -0.497 -2.194", "H -1.863 -1.310 -1.153", "H 2.977 1.911 0.272", "H 2.993 0.885 -0.907"], "saddle 4": ["F 2.797 -1.277 0.482", "Ge 1.049 -1.513 0.382", "F 1.110 -2.507 1.878", "F 0.791 -2.843 -0.740", "O 1.538 1.113 1.169", "Si 0.401 1.955 2.067", "O -2.323 0.087 -0.669", "O -0.538 -0.808 0.869", "O 1.129 -0.252 -1.117", "O -0.908 -0.076 -2.804", "H -0.731 2.241 1.164", "H -0.048 1.152 3.228", "H 1.015 3.216 2.546", "H 2.476 1.217 1.397", "H -1.889 0.038 -1.591", "H -1.615 -0.293 -0.007", "H -0.877 -1.227 1.679", "H -3.102 -0.501 -0.664", "H 1.282 0.640 -0.736", "H 0.358 -0.200 -1.761", "H -1.040 -0.855 -3.372", "H -0.876 0.692 -3.400"], "the products' complex": ["F -1.674 -2.395 -1.280", "Ge -0.114 -1.549 -1.042", "F 0.794 -3.068 -0.827", "F 1.328 -0.523 -0.839", "O 0.113 0.858 1.878", "Si 1.252 1.183 3.059", "O -0.290 2.287 -0.368", "O -1.060 0.095 -1.523", "O 0.295 -1.684 -2.993", "O -0.488 -1.371 0.839", "H 0.889 2.427 3.777", "H 2.597 1.333 2.454", "H 1.216 0.020 3.970", "H -0.008 1.490 1.121", "H 0.502 2.687 -0.765", "H -0.958 2.992 -0.343", "H -0.762 0.969 -1.091", "H -2.031 0.039 -1.471", "H -0.241 -1.119 -3.581", "H 0.280 -2.584 -3.369", "H -0.246 -0.470 1.291", "H -1.392 -1.617 1.104"], "saddle 5": ["F 0.045 1.079 -2.103", "Ge 0.665 -0.515 -1.621", "F 0.891 -1.211 -3.223", "F 2.283 0.184 -1.324", "O 0.141 0.744 0.713", "Si 1.227 1.946 1.180", "O -2.434 0.895 -0.110", "O -1.224 -0.972 -1.439", "O 0.987 -1.953 -0.548", "O -0.059 -1.632 1.705", "H 1.490 2.864 0.052", "H 2.450 1.231 1.594", "H 0.643 2.696 2.316", "H -3.145 0.633 0.499", "H -0.800 1.004 0.540", "H -2.783 1.644 -0.622", "H -1.403 -1.838 -1.028", "H -1.803 -0.277 -0.972", "H 0.400 -1.937 0.816", "H 1.944 -2.100 -0.452", "H -0.037 -0.628 1.572", "H 0.521 -1.858 2.457"]}, "notes_on_the_results": {"doubts": ["For saddle 5: the surface is so flat that the vibrations don't confirm it as a saddle."]}, "run_times": ["search by a learned potential (OrbMol-v2) plus a model of solvation, 2 runs (13 to 22 atoms): 310 to 1,174 s each on 16 vCPUs (AMD EPYC).", "convergence of saddles, with the descents to their ends, by B3LYP-D4 in C-PCM water, in PySCF, 21 runs (22 atoms): 99 to 2,883 s each on 8 vCPUs (AMD EPYC, Intel Xeon).", "relaxation of the lowest candidates by B3LYP-D4 in C-PCM water, in PySCF, 8 runs (22 atoms): 120 to 389 s each on 8 vCPUs (AMD EPYC, Intel Xeon).", "vibrations by B3LYP-D4 in C-PCM water, in PySCF, 12 runs (22 atoms): 408 to 811 s each on 16 vCPUs (AMD EPYC, Intel Xeon).", "search by a learned potential (OrbMol-v2) plus a model of solvation, 4 runs (3 to 9 atoms): 10 to 127 s each on 4 vCPUs (AMD EPYC).", "relaxation of the lowest candidates by B3LYP-D4 in C-PCM water, in PySCF, 5 runs (3 to 13 atoms): 17 to 457 s each on 4 vCPUs (AMD EPYC).", "vibrations by B3LYP-D4 in C-PCM water, in PySCF, 5 runs (3 to 13 atoms): 7 to 179 s each on 4 vCPUs (AMD EPYC, Intel Xeon).", "def2-TZVPD single points in PySCF, in four functionals in SMD water, and in ωB97M-V also in C-PCM and a vacuum, 17 runs (3 to 22 atoms): 18 to 771 s each on 4 vCPUs (AMD EPYC, Intel Xeon)."]}